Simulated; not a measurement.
{"formula": "Ni4Au2Sn7", "space_group": "C2/m", "property": "optical response and colour of a metal", "method": {"name": "r²SCAN", "program": "dft", "known_error": "In our tests on 21 metals, its reflectance near 633 nm missed the measured one by 4 percentage points in the median, but by 19 to 28 in copper, TiN and AuAl₂, and in an earlier test by 38 in VN."}, "notes": ["The spectrum is that of independent particles, without local fields or spin–orbit coupling. The free electrons' damping isn't calculated, but taken as 0.1 eV. The transitions between bands are smeared by 0.1 eV, and their lifetimes, which would smooth peaks and dips, are left out.", "A reflectance is a flat surface's at normal incidence, and the colour is that of its mirror reflection in daylight. They and ε are means over polarisations. The film is free-standing and has that mean ε, and the sunlight is AM1.5G. The sphere is far smaller than the wavelength, and a value for a range is a mean over photon energy.", "The lowest plasmon is taken as the first energy at which ε₁ rises through zero with an ε₂ under 2, or under 5 if that zero is sharp. The strongest peak of energy loss can lie far higher. Over 8 eV ε₁ often grazes zero, so the plasmon can be many eV wide, and another zero could have counted. Its energy hasn't been tested against measurement."], "structure": {"cell": {"a": 14.487, "b": 4.191, "c": 9.05, "beta": 114.07}, "sites": [["Ni", "4i", 0.1642, 0, 0.6041], ["Ni", "4i", 0.4922, 0, 0.1624], ["Au", "4i", 0.3298, 0, 0.8865], ["Sn", "2a", 0, 0, 0], ["Sn", "4i", 0.0047, 0, 0.6657], ["Sn", "4i", 0.3155, 0, 0.1932], ["Sn", "4i", 0.337, 0, 0.5739]], "relaxed_in": "r²SCAN", "starting_structure": "a guess, made by putting other elements into another crystal's structure, and relaxing or resizing it with learned potentials"}, "values": {"unscreened_plasma_energy_of_free_electrons_eV": 4.83, "least_unscreened_plasma_energy_over_polarisations_eV": 3.22, "polarisation_of_plasmon_and_onset": "in the direction in which the crystal conducts best", "lowest_plasmon_eV": 14.22, "interband_onset_eV": null, "reflectance_percent": {"450 nm": 58, "550 nm": 60, "633 nm": 60, "650 nm": 60}, "permittivity_at_633_nm": {"ε1": -2.8, "ε2": 25}, "interband_ε2": {"0.5 eV": 79, "0.75 eV": 47, "1 eV": 33, "1.25 eV": 31, "1.5 eV": 28, "2 eV": 24, "3 eV": 16, "5 eV": 7.0}, "plasmonic_quality_−ε1/ε2_at_633_nm": 0.11, "colour_CIELAB": {"L*": 82, "a*": -1, "b*": 2, "C*": 2}, "sunlight_absorbed_by_an_opaque_piece_percent": 36, "daylight_through_a_10_nm_film_percent": 19, "width_of_hyperbolic_range_eV": 0.0, "absorption_of_a_small_sphere_in_water_um2_per_um3": {"400 to 700 nm": 13, "700 to 1350 nm": 4.5}, "mean_interband_ε2_from_800_to_2500_nm": 39}, "ground_state": {"method": "r²SCAN", "program": "dft", "energy_above_hull_meV_per_atom": 27, "magnetic_order": "none"}, "notes_on_the_results": {"notes": ["The free electrons' plasma energy is 4.83 eV (6.0 along b, 4.9 at 26° from a and 3.2 at 50° from c). The plasmon is given for light polarised in the direction in which the crystal conducts best. With the transitions between bands, the lowest plasmon lies at 14.22 eV, where that polarisation's ε₁ rises through zero and ε₂, with the free electrons' part, is 0.81.", "For light polarised in the direction in which the crystal conducts best, the ε₂ of the transitions between bands is already over 1 at 0.3 eV, the lowest energy that is looked at, so no onset is given. A clear window, in which it stays under 1 just above the plasmon, is looked for only where the plasmon lies under 5 eV.", "At 633 nm, by axis, ε is −7.7 + 23i along b, −3.9 + 26i at 26° from c and 3.3 + 26i at 50° from a. Depending on the polarisation, the reflectance runs from 56 to 63%, a contrast of 7 points.", "The absorption of a small sphere of it in water has no strong, clear peak between 0.5 and 5 eV, but rises to 75 μm² per μm³ by 5 eV. The sphere's plasmon needs ε₁ near −3.5 and a small ε₂.", "From 0.66 eV to 2.38 eV, ε₁ is negative for one polarisation and positive for another. But to count as hyperbolic it has to be larger in size than ε₂ in both, and no such range is 0.05 eV wide. Within that stretch it comes nearest at 1.16 eV, where ε is −18 + 33i along b and 6.8 + 38i at 52° from c."]}, "run_times": {"this_property": ["r²SCAN single point with independent-particle optics (13 atoms, 240 k-points, 199 bands, k·p interpolation between the k-points): 2.4 min on 16 vCPUs (Intel Xeon)."]}}